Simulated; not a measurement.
{"formula": "PtCuZn", "space_group": "P3m1", "property": "orbital make-up of the electronic states", "method": {"name": "r²SCAN, with Löwdin's projections of the states", "program": "our DFT code", "known_error": "In our tests on 61 crystals, our DFT code and VASP agreed within 0.05 eV on a centre and 1 point on a share nine times in ten, but another choice of orbitals often changes a share by 10 to 60% of itself, and typically moves a centre by 0.1 eV, or by 0.3 for an early metal's d and 0.7 for a metal's p."}, "notes": ["Our DFT code projects the states on free atoms' orbitals, made orthogonal by Löwdin's method, and our own script averages over energy, so counts and shares are approximate.", "A shell's centre is the mean energy of the middle 80% of its filled states, over all its element's atoms, and its marks are the means around their 10% and 90% points. Its count includes its share of the bonds, so a formally empty shell has one too.", "In our tests against measurement (in arXiv:1505.05245 and arXiv:2007.11150), r²SCAN put the d states of Zn and Cd 1.6 to 3.2 eV too high.", "Energies are from the Fermi level, and states are counted down to −12 eV, or −17 for Zn 3d. A shell may have gaps between its marks, so its centre is a mean and needn't be a level. Weight in a distant band can pull a mark far out, and the centre too.", "Densities of states are of both spins, and are converged to about 5%, except beside narrow peaks and in dips. Those at the Fermi level are averaged over about 0.1 eV, so beside a steep edge they take in its tail.", "These states are calculated without spin–orbit coupling, which would split Pt 5d."], "caution": "Some of these results are doubtful; see the notes after them.", "values": {"filled_shells": {"Pt 5d": {"electrons_per_atom": 9.3, "centre_eV": -3.31, "lower_mark_eV": -5.8, "upper_mark_eV": -1.3}, "Cu 3d": {"electrons_per_atom": 9.8, "centre_eV": -2.75, "lower_mark_eV": -4.3, "upper_mark_eV": -1.5}, "Zn 3d": {"electrons_per_atom": 10.0, "centre_eV": -7.52, "lower_mark_eV": -7.8, "upper_mark_eV": -6.5}}, "states_at_the_fermi_level_per_eV_per_atom": 0.24, "mean_states_per_eV_per_atom_in_ranges_from_the_fermi_level": {"−1.5 to 0 eV": 0.6, "−0.3 to 0 eV": 0.24, "0 to 0.3 eV": 0.24, "0 to 1.5 eV": 0.25}, "shares_at_the_fermi_level_percent": {"Pt 5d": 28, "Cu 3d": 11, "Zn 3d": 1, "the rest": 60}, "states_at_the_fermi_level_per_eV_per_atom_of_its_element": {"Pt 5d": 0.2, "Cu 3d": 0.082, "Zn 3d": 0.007}}, "structure": {"cell": {"a": 4.115, "c": 2.741}, "sites": [["Pt", "1a", 0, 0, 0], ["Cu", "1b", "1/3", "2/3", 0.4645], ["Zn", "1c", "2/3", "1/3", 0.5426]], "relaxed_in": "r²SCAN", "starting_structure": "a calculated one from the Alexandria database"}, "ground_state": {"method": "r²SCAN", "program": "our DFT code", "energy_above_hull_meV_per_atom": 86, "magnetic_order": "none"}, "notes_on_the_results": {"notes": ["Within 1.5 eV of the Fermi level the density of states, per eV and atom and averaged over about 0.1 eV, is highest (2.65) at the lower end of that range. Within 1.5 eV of the Fermi level it is lowest (0.24) at the Fermi level.", "The rest of the states lies in shells that aren't named, such as most elements' outer s, or in no orbital, as between the atoms. At the Fermi level it is so large that the named shells are a poor description. Most metals' empty p shells aren't projected on, so their neighbours' counts and shares take in part of that weight."]}, "run_times": {"this_property": ["Our DFT code, r²SCAN single point with density of states (3 atoms, 1,300 k-points, 7,776-point k-mesh for the density of states): 28 s on 4 vCPUs (Intel Xeon)."]}}